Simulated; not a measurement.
{"formula": "Sr2Ag3Sn2", "space_group": "C2/m", "property": "relaxed structure and formation energy", "method": {"name": "r²SCAN", "program": "dft", "known_error": "On alloys and other crystals with few anions or none in our tests, it missed measured formation enthalpies by 0.05 eV per atom and volumes by 1.5% on average. Its competing phases and elements may have used any of our builds. Put on one zero, their energies agreed within 0.13 meV per atom in nine of ten, but about one magnetic run in fifty ended in another state."}, "notes": ["A learned potential took the relaxation's first steps, and DFT finished it. No distortion of lower symmetry was looked for, except any that an order of spins or orbitals brings, so the crystal may be unstable against one.", "The values with spin–orbit coupling rest on a further run, with no atom moved. All the others leave it out.", "The hull is built from a list of measured and predicted phases of these elements, in the same method. Most of those were relaxed by a learned potential and then loosely by DFT, which in a few left the potential's cell as it was.", "In our tests the cohesive energies of 22 transition metals missed by 0.4 eV per atom on average, and a compound carries its elements' errors in proportion.", "The states at the Fermi level are averaged over about 0.1 eV.", "A label such as Ag1 counts that element's sites, in the structure's order.", "The formation energy is relative to fcc Sr (ferromagnetic in r²SCAN, unlike the real metal; the moments lower that metal by about 8 meV per Sr atom), fcc Ag and grey Sn.", "Our list of phases has no other structure of this formula, so none was compared.", "r²SCAN puts grey tin, the reference for Sn, about 0.1 eV per atom too far below white tin, the metal (against the real difference in Mehl et al., arXiv:2010.07168). So a metal's formation energy can be about 0.1 eV too high for each Sn atom, as our fit to measured intermetallics also finds, with a wide scatter. That changes its energy above the hull only where elemental Sn is a competing phase."], "values": {"formation_energy_eV_per_atom": -0.406, "energy_above_hull_meV_per_atom": 89, "cohesive_energy_eV_per_atom": 3.08, "band_gap_eV": 0.0, "states_at_fermi_level_per_eV_per_atom": 0.24, "unenhanced_sommerfeld_coefficient_mJ_per_K2_per_mol_of_atoms": 0.56, "density_g_per_cm3": 6.66, "volume_Å3_per_atom": 26.24, "magnetic_order": "none", "formation_energy_with_spin_orbit_eV_per_atom": -0.406, "band_gap_with_spin_orbit_eV": 0.0, "states_at_fermi_level_with_spin_orbit_per_eV_per_atom": 0.24, "dimensions_of_bonding": 3, "is_polar": false, "nearest_neighbours_Å": {"Ag–Ag": 2.8, "Ag–Sn": 2.92, "Sr–Ag": 3.25}, "neighbours": {"Sr": "8 Ag at 3.25 to 3.83 Å, 5 Sn at 3.40 to 3.80 Å and 3 Sr (1 at 3.86 and 2 at 4.14 Å)", "Ag1": "2 Ag at 2.80 Å, 4 Sn at 2.93 Å and 6 Sr (2 at 3.72 and 4 at 3.83 Å) [distorted icosahedron]", "Ag2": "2 Ag at 2.80 and 2.85 Å, 3 Sn (2 at 2.92 and 1 at 3.15 Å) and 5 Sr (2 at 3.25, 2 at 3.48 and 1 at 3.75 Å)", "Sn": "5 Ag (2 at 2.92, 2 at 2.93 and 1 at 3.15 Å), 5 Sr at 3.40 to 3.80 Å and 1 Sn at 3.49 Å"}, "lowest_mixture_of_other_formulas": [{"formula": "SrAgSn", "space_group": "Imm2", "share_of_atoms": 0.857, "formation_energy_eV_per_atom": -0.578, "structure_is_by_analogy": true}, {"formula": "Ag", "share_of_atoms": 0.143}], "energy_above_that_mixture_meV_per_atom": 89}, "structure": {"cell": {"a": 11.717, "b": 4.717, "c": 7.338, "beta": 115.08}, "sites": [["Sr", "4i", 0.3507, 0, 0.2481], ["Ag", "2a", 0, 0, 0], ["Ag", "4i", 0.0918, 0, 0.4202], ["Sn", "4i", 0.3637, 0, 0.7749]], "relaxed_in": "r²SCAN", "before_relaxation": {"source": "a calculated one from the Alexandria database", "space_group": "C2/m", "cell": {"a": 11.68, "b": 4.763, "c": 7.384, "beta": 114.44}, "sites": [["Sr", "4i", 0.352, 0, 0.2445], ["Ag", "2a", 0, 0, 0], ["Ag", "4i", 0.0962, 0, 0.4237], ["Sn", "4i", 0.3605, 0, 0.771]]}}, "notes_on_the_results": {"notes": ["No lower state came from starting with parallel spins."]}, "run_times": {"relaxation_and_ground_state": ["The learned potential PET-MAD, first guess at the structure, which DFT may not use (7 atoms): 13 s on 4 vCPUs (AMD EPYC).", "r²SCAN single point, 4 runs (7 atoms): from 11 s (60 k-points, spin-polarised) to 20 s (200 k-points, spin-polarised, light settings) on 4 vCPUs (AMD EPYC), summing to 60 s.", "r²SCAN single point (7 atoms, 525 k-points): 13 s on 16 vCPUs (AMD EPYC).", "r²SCAN relaxation (7 atoms, 200 k-points, 5 steps): 11 s on 16 vCPUs (AMD EPYC).", "r²SCAN single point with band energies (7 atoms, 288 k-points, bands at 314 k-points): 15 s on 16 vCPUs (AMD EPYC).", "r²SCAN single point with density of states (7 atoms, 108 k-points, 864-point k-mesh for the density of states): 9 s on 16 vCPUs (AMD EPYC).", "r²SCAN+SOC single point with density of states (7 atoms, 108 k-points, 864-point k-mesh for the density of states): 29 s on 16 vCPUs (AMD EPYC).", "Together these used 25 vCPU-minutes."]}}